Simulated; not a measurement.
{"title": "On α-AlF₃(01-12) at its fivefold site, Si(CH₃)₄ hands one CH₃ to one Al atom, and leaves with one of the surface's halogen atoms", "sort": "barrier of a ligand exchange", "process": "A model of a step in thermal atomic layer etching. Materials and reagents are varied systematically, so this pair needn't be a known or workable etch.", "equation": "F* + Si(CH₃)₄ → CH₃* + SiF(CH₃)₃", "notation": "A star marks what is bound to the surface. Each gas is the one written molecule, though some would condense or form dimers, as those of Al and Ga do strongly.", "surface": "α-AlF₃(01-12) at its fivefold site. The reacting atom is one of the top Al atoms, chosen for its low coordination. It starts with 5 F as neighbours, of which no F is terminal. Only paths that hand the ligand to that atom were searched.", "series": [{"series": "On fluorides and fluorinated surfaces, Si(CH₃)₄ hands one CH₃ to a metal atom, and leaves with one of the surface's halogen atoms", "what_changes": "the surface", "here": "α-AlF₃(01-12) at its fivefold site"}, {"series": "On surfaces of AlF₃, Si(CH₃)₄ hands one CH₃ to a metal atom, and leaves with one of the surface's halogen atoms", "what_changes": "the face or the site", "here": "α-AlF₃(01-12) at its fivefold site"}, {"series": "On the fivefold site of the (01-12) face of a trifluoride of corner-sharing octahedra, Si(CH₃)₄ hands one CH₃ to a metal atom, and leaves with one of the surface's halogen atoms", "what_changes": "the compound", "here": "AlF₃"}, {"series": "On α-AlF₃(01-12) at its fivefold site, a reagent hands one CH₃ to one Al atom, and leaves with one of the surface's halogen atoms", "what_changes": "the reagent", "here": "Si(CH₃)₄"}, {"series": "On α-AlF₃(01-12) at its fivefold site, Si(CH₃)₃L hands one L to one Al atom, and leaves with one of the surface's halogen atoms", "what_changes": "the ligand L", "here": "CH₃"}, {"series": "On α-AlF₃(01-12) at its fivefold site, SiL₄ hands one L to one Al atom, and leaves with one of the surface's halogen atoms", "what_changes": "the ligand L", "here": "CH₃"}], "method": {"slab": "The slab was cut from the crystal, at r²SCAN+rVV10's lattice, as a stoichiometric and nonpolar one whose ending the learned potential PET-MAD chose. Both its sides were relaxed in r²SCAN+rVV10 before its lowest atoms were held. For this record DFT relaxed all but the 56 held atoms of the slab's 192 (Al₄₈F₁₄₄), in a periodic cell of 13.87 by 13.87 Å at 88° (1.92 nm²) that is 27.5 Å high.", "dft": "Plane-wave PAW DFT, with a cutoff of 570 eV (around which the plane waves fade out), the Γ point alone, Gaussian smearing of 0.02 eV and a dipole correction. Each gas is one molecule in a box, at the same cutoff. Structures were converged on r²SCAN+rVV10's own forces, to 0.03 eV/Å unless a doubt says otherwise, by our optimiser, in which a learned potential only chooses the next point. Each energy is then a single point with a search for lower electronic states, magnetic ones included. The values in HSE06-D3(BJ), rev-vdW-DF2, RPBE and ωB97M-V are such single points on r²SCAN+rVV10's structures, and not those methods' own minima or saddles. RPBE has no dispersion term, so can put a state that dispersion binds, as it does a large adsorbed molecule, far too high. The values on a finer k-mesh are single points on the same structures.", "search": "Paths were searched with the potential PET-MAD (PET-MAD-S 1.6, learned from r²SCAN without spin), with D3(BJ) added. From 64 choices of reacting atoms it relaxed 248 poses with the bonds half made, tried to climb from 43 of them to saddles, and drove the bonds from 20 other starts, and found 30 paths, repeats included. The choices were of these sorts: Si goes to a terminal F that isn't bonded to that Al atom; Si goes to a bridging F of the same Al atom; Si goes to a bridging F that isn't bonded to that Al atom. 3 of the lowest paths were then tried in DFT. The record gives one that runs downhill from the gas if there is one, and otherwise the lowest, preferring those without side reactions. Each saddle has a negative curvature in DFT, and was followed down on both sides. A lower path, or another reaction altogether, may exist. Any barrier between the gas and the path's start wasn't searched for in DFT. Where a path's products lie above its saddle, it was ranked mostly by their energy in the potential. The potential also searched for deeper bound states, from about 30 starts in which the ligand had already passed. By the potential, none was deep enough for its rise to the products to exceed the path's largest.", "zero_point_terms": "They are harmonic, from the vibrations of 20 atoms at and around the reacting bonds, with all the others held. None is given for a value whose free molecule isn't wholly among those atoms.", "warnings": "The optimiser's points go through the program's interface for dynamics, which can warn of a trajectory's energy whenever the search jumps to an unrelated structure. A real change of electronic state at a given structure shows against its single point, and is then listed as a doubt."}, "known_errors": ["This sort missed our check against the temperatures at which chlorosilanes begin to exchange Cl for F on fluoride powders, which tests only an order. Over 14 cases, the path's highest point over the free reagent in r²SCAN+rVV10 put 16 of 22 like pairs (73%) in the measured order, where the mark was 75% and chance gives 50%. No other reagent or sort of surface was tested. Si(CH₃)₄, which doesn't react, lay above SiCl₄ on 5 of the 5 fluorides that have both values, where the mark was 5 of 6. No single step's measured barrier was found.", "A search with twice the effort and another seed led DFT to a highest saddle or a product over 0.1 eV lower in 8 of 28 repeated cases (by up to 1.19 eV), and to another sort of outcome in 3. On bare oxides alone, it found a lower one in 4 of 7. A finer k-mesh changed 14 cases' energies by 0.003 eV on average (0.4% of their mean size), and by at most 0.01.", "Molecules and crystals passed our check of the changes between like cases, against measured or tabulated enthalpies, which include the vibrations that these energies lack. r²SCAN+rVV10's mean errors, with their shares of the enthalpies' mean size, were 0.17 eV (5%) for 19 sublimations of halides, 0.10 eV (9%) for 13 gaseous dimers and adducts, 0.31 eV (33%) for 9 gas reactions that each exchange two to four F for Cl (half of it from InF₃ alone) and 0.33 eV (35%) for 4 reactions that form gaseous acetylacetonates. In the first two groups its values mostly lie above the enthalpies. On r²SCAN+rVV10's structures the four shares were 4, 8, 50 and 52% in HSE06-D3(BJ); 11, 10, 39 and 46% in rev-vdW-DF2; 43, 42, 41 and 53% in RPBE; 4, 5, 35 and 24% in ωB97M-V.", "Energies are electronic ones, extrapolated to no smearing, with no zero-point, thermal or entropy terms and no spin–orbit coupling. They hold for this slab and coverage, and the slab's size wasn't varied for this case."], "reacting_bonds": {"site_and_mechanism": "Si goes to a terminal F that isn't bonded to that Al atom", "bonds_to_form": ["C194–Al16", "Si193–F178"], "bonds_to_break": ["Si193–C194"], "bonds_free_to_break_or_stay": ["F178–Al18"]}, "outcome": "One saddle was found on the path. The step's largest rise is from the path's start to the products apart.", "values": [{"quantity": "barrier", "definition": "The energy of the saddle less that of the path's start.", "eV": {"r²SCAN+rVV10": 1.27, "HSE06-D3(BJ)": 1.32, "rev-vdW-DF2": 1.18, "RPBE": 1.32, "ωB97M-V": 1.2, "r²SCAN+rVV10 on a finer k-mesh": 1.27}, "agreement": "The slab's 4 methods with dispersion span 0.14 eV, or 11% of r²SCAN+rVV10's value.", "zero_point_term_to_add_eV": {"r²SCAN+rVV10": -0.04}}, {"quantity": "saddle's energy from the gas", "definition": "The energy of the saddle less that of the reactants apart. It's negative where the saddle lies below the gas's level.", "eV": {"r²SCAN+rVV10": 0.33, "HSE06-D3(BJ)": 0.43, "rev-vdW-DF2": 0.44, "RPBE": 1.45, "ωB97M-V": 0.31, "r²SCAN+rVV10 on a finer k-mesh": 0.33}, "agreement": "The slab's 4 methods with dispersion agree on the sign, and span 0.13 eV, or 39% of r²SCAN+rVV10's value. RPBE, without dispersion, has the same sign as r²SCAN+rVV10."}, {"quantity": "reverse barrier", "definition": "The energy of the saddle less that of the path's end.", "eV": {"r²SCAN+rVV10": 0.93, "HSE06-D3(BJ)": 0.92, "rev-vdW-DF2": 0.84, "RPBE": 0.7, "ωB97M-V": 0.94, "r²SCAN+rVV10 on a finer k-mesh": 0.93}, "agreement": "The slab's 4 methods with dispersion span 0.10 eV, or 11% of r²SCAN+rVV10's value.", "zero_point_term_to_add_eV": {"r²SCAN+rVV10": 0.0}}, {"quantity": "largest rise", "definition": "Each method's own largest rise from one state to a later one, between the reactants and the products, among the states that it calculated. In r²SCAN+rVV10 it's from the path's start to the products apart.", "eV": {"r²SCAN+rVV10": 2.14, "HSE06-D3(BJ)": 2.1, "rev-vdW-DF2": 1.88, "RPBE": 1.45, "ωB97M-V": 2.04, "r²SCAN+rVV10 on a finer k-mesh": 2.14}, "agreement": "The slab's 4 methods with dispersion span 0.26 eV, or 12% of r²SCAN+rVV10's value."}, {"quantity": "adsorption energy", "definition": "The energy of the path's start less that of the reactants apart. It's negative where the gas binds, before it reacts. Only places near the reacting sites were searched.", "eV": {"r²SCAN+rVV10": -0.94, "HSE06-D3(BJ)": -0.89, "rev-vdW-DF2": -0.74, "RPBE": 0.13, "ωB97M-V": -0.89, "r²SCAN+rVV10 on a finer k-mesh": -0.94}, "agreement": "The slab's 4 methods with dispersion agree on the sign, and span 0.20 eV, or 21% of r²SCAN+rVV10's value. RPBE, without dispersion, has the opposite sign to r²SCAN+rVV10."}, {"quantity": "reaction energy", "definition": "The energy of the products apart less that of the reactants apart. It's negative where the step releases energy. The surface after was relaxed from this path's end, and may not be in its lowest form.", "eV": {"r²SCAN+rVV10": 1.2, "HSE06-D3(BJ)": 1.21, "rev-vdW-DF2": 1.14, "RPBE": 1.25, "ωB97M-V": 1.15, "r²SCAN+rVV10 on a finer k-mesh": 1.2}, "agreement": "The slab's 4 methods with dispersion agree on the sign, and span 0.07 eV, or 6% of r²SCAN+rVV10's value. RPBE, without dispersion, has the same sign as r²SCAN+rVV10."}, {"quantity": "reaction energy before anything leaves", "definition": "The energy of the path's end less that of the reactants apart.", "eV": {"r²SCAN+rVV10": -0.6, "HSE06-D3(BJ)": -0.49, "rev-vdW-DF2": -0.39, "RPBE": 0.75, "ωB97M-V": -0.63, "r²SCAN+rVV10 on a finer k-mesh": -0.6}, "agreement": "The slab's 4 methods with dispersion agree on the sign, and span 0.24 eV, or 40% of r²SCAN+rVV10's value. RPBE, without dispersion, has the opposite sign to r²SCAN+rVV10."}, {"quantity": "desorption energy of what leaves", "definition": "The energy of the products apart less that of the path's end. It includes the surface's relaxation afterwards, and no barrier to it was searched for.", "eV": {"r²SCAN+rVV10": 1.8, "HSE06-D3(BJ)": 1.7, "rev-vdW-DF2": 1.54, "RPBE": 0.5, "ωB97M-V": 1.78, "r²SCAN+rVV10 on a finer k-mesh": 1.8}, "agreement": "The slab's 4 methods with dispersion agree on the sign, and span 0.26 eV, or 14% of r²SCAN+rVV10's value. RPBE, without dispersion, has the same sign as r²SCAN+rVV10."}], "notes": ["No rate is given, since the barrier or the vibrations that were calculated don't support one."], "states": {"about": "All of these are r²SCAN+rVV10's, unless a key names another method. An atom's number is its place in the cell, and a bonded neighbour is any atom within about 1.3 times the sum of the covalent radii, which at a saddle can be a mere contact. Energies count from the surface before the step, with any arriving gas far away. An imaginary wavenumber is from DFT's curvature along a direction that the optimiser's model gave, so its size is a lower limit. Stiff vibrations are the harmonic ones above 1300 cm⁻¹, of the atoms around the reacting bonds alone. A slab's gap and edges are those of the whole thin slab at its k-points, surface states and underside included, so they aren't the material's own. Where a molecule has no bound empty level, its LUMO is a state of its box. The dipole is the whole cell's, and is positive where its positive end is on top.", "in_order": [{"state": "the surface before the step", "is": "a minimum", "lengths_Å": {"F178–Al18": 1.66}, "bonded_neighbours_Å": {"Al16": "F102 1.73, F103 1.75, F101 1.76, F100 1.76, F104 1.76", "Al18": "F178 1.66, F65 1.83, F117 1.84, F105 1.85, F104 1.86, F61 1.90", "F178": "Al18 1.66"}, "bader_charges_e": {"Al16": 2.66, "Al18": 2.66, "F178": -0.87}, "gap_eV": {"r²SCAN+rVV10": 6.76, "HSE06-D3(BJ)": 8.19}, "band_edges_from_the_vacuum_eV": {"r²SCAN+rVV10": {"highest_filled": -10.18, "lowest_empty": -3.42}, "HSE06-D3(BJ)": {"highest_filled": -11.36, "lowest_empty": -3.17}}, "dipole_e_Å": 0.0}, {"state": "the arriving gas", "is": "a molecule of SiC₄H₁₂", "lengths_Å": {"Si193–C194": 1.87}, "stiff_vibrations_per_cm": [1454, 1456, 3019, 3096, 3097], "bonded_neighbours_Å": {"Si193": "C202 1.87, C206 1.87, C194 1.87, C198 1.87", "C194": "H195 1.09, H197 1.09, H196 1.09, Si193 1.87"}, "bader_charges_e": {"Si193": 2.94, "C194": -0.72}, "homo_lumo_gap_eV": {"r²SCAN+rVV10": 7.08, "HSE06-D3(BJ)": 7.36}}, {"state": "the path's start", "is": "a minimum", "energy_eV": -0.94, "lengths_Å": {"C194–Al16": 2.28, "Si193–F178": 3.52, "Si193–C194": 1.93, "F178–Al18": 1.68}, "stiff_vibrations_per_cm": [1436, 1441, 2986, 3141, 3166], "bonded_neighbours_Å": {"Al16": "F103 1.78, F101 1.78, F100 1.80, F104 1.81, F102 1.83, C194 2.28", "Al18": "F178 1.68, F104 1.82, F117 1.83, F65 1.84, F105 1.85, F61 1.88", "F178": "Al18 1.68", "Si193": "C198 1.86, C202 1.86, C206 1.86, C194 1.93", "C194": "H196 1.09, H197 1.09, H195 1.09, Si193 1.93, Al16 2.28"}, "bader_charges_e": {"Al16": 2.64, "Al18": 2.66, "F178": -0.87, "Si193": 2.93, "C194": -0.96, "sum over the atoms from the gas": 0.08}, "gap_eV": {"r²SCAN+rVV10": 5.11, "HSE06-D3(BJ)": 6.01}, "dipole_e_Å": 0.74}, {"state": "the saddle", "is": "a saddle", "energy_eV": 0.33, "lengths_Å": {"C194–Al16": 2.0, "Si193–F178": 2.01, "Si193–C194": 2.66, "F178–Al18": 1.75}, "angles_deg": {"Si193–C194–Al16": 137, "C194–Si193–F178": 69, "Al18–F178–Si193": 162}, "imaginary_wavenumber_per_cm": 125, "stiff_vibrations_per_cm": [1438, 1460, 2946, 3051, 3144], "bonded_neighbours_Å": {"Al16": "F101 1.81, F103 1.82, F100 1.83, F104 1.87, F102 1.89, C194 2.00", "Al18": "F178 1.75, F104 1.76, F105 1.83, F65 1.83, F117 1.84, F61 1.84", "F178": "Al18 1.75, Si193 2.01", "Si193": "C198 1.85, C206 1.85, C202 1.86, F178 2.01", "C194": "H197 1.09, H195 1.10, H196 1.10, Al16 2.00"}, "bader_charges_e": {"Al16": 2.61, "Al18": 2.66, "F178": -0.9, "Si193": 2.89, "C194": -0.61}, "gap_eV": {"r²SCAN+rVV10": 4.81, "HSE06-D3(BJ)": 5.69}, "dipole_e_Å": 1.25}, {"state": "the path's end", "is": "a minimum", "energy_eV": -0.6, "lengths_Å": {"C194–Al16": 1.96, "Si193–F178": 1.73, "Si193–C194": 4.06, "F178–Al18": 1.85}, "stiff_vibrations_per_cm": [1451, 1455, 3001, 3078, 3089], "bonded_neighbours_Å": {"Al16": "F101 1.82, F103 1.83, F100 1.84, F104 1.91, F102 1.95, C194 1.96", "Al18": "F104 1.73, F61 1.81, F65 1.82, F105 1.82, F117 1.82, F178 1.85", "F178": "Si193 1.73, Al18 1.85", "Si193": "F178 1.73, C202 1.84, C206 1.84, C198 1.85", "C194": "H197 1.09, H195 1.09, H196 1.10, Al16 1.96"}, "bader_charges_e": {"Al16": 2.6, "Al18": 2.66, "F178": -0.9, "Si193": 3.02, "C194": -0.67}, "gap_eV": {"r²SCAN+rVV10": 4.25, "HSE06-D3(BJ)": 5.19}, "dipole_e_Å": 1.28}, {"state": "the surface after the step", "is": "a minimum", "lengths_Å": {"C194–Al16": 1.96}, "stiff_vibrations_per_cm": [1450, 1456, 2996, 3058, 3090], "bonded_neighbours_Å": {"Al16": "F101 1.81, F103 1.82, F100 1.84, F104 1.96, F102 1.96, C194 1.96", "Al18": "F104 1.71, F61 1.74, F65 1.78, F117 1.79, F105 1.79", "C194": "H197 1.09, H196 1.10, H195 1.10, Al16 1.96"}, "bader_charges_e": {"Al16": 2.59, "Al18": 2.66, "C194": -0.7}, "gap_eV": {"r²SCAN+rVV10": 4.07, "HSE06-D3(BJ)": 5.0}, "band_edges_from_the_vacuum_eV": {"r²SCAN+rVV10": {"highest_filled": -7.46, "lowest_empty": -3.39}, "HSE06-D3(BJ)": {"highest_filled": -8.16, "lowest_empty": -3.17}}, "dipole_e_Å": 0.27}, {"state": "the leaving gas", "is": "a molecule of SiC₃H₉F", "lengths_Å": {"Si193–F178": 1.61}, "bonded_neighbours_Å": {"F178": "Si193 1.61", "Si193": "F178 1.61, C202 1.86, C206 1.86, C198 1.86"}, "bader_charges_e": {"F178": -0.88, "Si193": 3.06}, "homo_lumo_gap_eV": {"r²SCAN+rVV10": 7.31, "HSE06-D3(BJ)": 7.63}}]}, "structures": {"about": "Positions in Å of the reacting groups and the atoms that hold them, with the vacuum along +z. The minima and saddles are r²SCAN+rVV10's. The slab is periodic in its plane, so two bonded atoms may be printed a cell apart.", "the path's start": "Al16 10.97 3.83 14.75; Al18 10.83 0.37 14.88; F61 11.07 -0.04 13.06; F65 12.63 0.07 15.11; F100 12.72 4.10 14.39; F101 10.75 5.58 15.02; F102 10.60 4.12 12.98; F103 9.25 3.51 15.02; F104 11.23 2.08 14.40; F105 9.05 0.62 14.43; F117 10.51 -1.42 15.13; F178 10.53 0.73 16.49; Si193 11.82 3.09 18.76; C194 11.26 3.64 17.00; H195 10.98 2.65 16.63; H196 10.43 4.33 17.13; H197 12.20 4.09 16.66; C198 10.33 2.39 19.61; H199 10.57 2.07 20.63; H200 9.52 3.13 19.68; H201 9.95 1.52 19.07; C202 12.49 4.61 19.61; H203 13.34 5.01 19.06; H204 11.73 5.40 19.67; H205 12.81 4.38 20.62; C206 13.15 1.80 18.53; H207 13.52 1.46 19.49; H208 12.75 0.93 18.00; H209 13.99 2.21 17.97", "the saddle": "Al16 11.02 3.81 14.82; Al18 10.85 0.38 14.80; F61 11.07 -0.10 13.03; F65 12.63 0.07 15.11; F100 12.75 4.12 14.34; F101 10.75 5.59 15.05; F102 10.63 4.12 13.00; F103 9.23 3.49 14.95; F104 11.23 2.03 14.28; F105 9.06 0.60 14.49; F117 10.53 -1.40 15.16; F178 10.58 0.80 16.48; Si193 10.91 1.33 18.39; C194 11.36 3.37 16.75; H195 12.12 2.58 16.79; H196 10.36 3.05 17.10; H197 11.70 4.18 17.38; C198 9.10 1.05 18.68; H199 8.91 1.02 19.76; H200 8.51 1.88 18.28; H201 8.75 0.12 18.24; C202 11.52 2.59 19.62; H203 12.55 2.90 19.42; H204 10.89 3.47 19.67; H205 11.50 2.10 20.60; C206 12.08 -0.10 18.48; H207 12.28 -0.33 19.53; H208 11.71 -1.00 17.98; H209 13.05 0.15 18.03", "the path's end": "Al16 11.01 3.83 14.93; Al18 10.87 0.34 14.78; F61 11.07 -0.09 13.03; F65 12.63 0.05 15.12; F100 12.74 4.11 14.36; F101 10.70 5.62 15.02; F102 10.63 4.08 13.03; F103 9.21 3.49 14.98; F104 11.21 2.00 14.42; F105 9.07 0.60 14.59; F117 10.52 -1.42 15.11; F178 10.63 0.57 16.60; Si193 9.85 -0.03 18.02; C194 11.34 3.56 16.84; H195 12.04 2.76 17.10; H196 10.40 3.35 17.36; H197 11.76 4.46 17.30; C198 8.07 0.28 17.63; H199 7.45 0.12 18.52; H200 7.89 1.30 17.30; H201 7.69 -0.47 16.92; C202 10.55 1.00 19.36; H203 11.64 0.87 19.43; H204 10.35 2.06 19.22; H205 10.12 0.68 20.32; C206 10.32 -1.81 18.11; H207 10.21 -2.16 19.14; H208 9.67 -2.44 17.49; H209 11.36 -1.97 17.83"}, "run_times": ["search for a molecule's low forms with the learned potential OrbMol-v2, 2 runs (14 to 17 atoms): 22 to 34 s each on 8 vCPUs (AMD EPYC).", "search for the step's paths with the learned potential PET-MAD and D3(BJ) (209 atoms): 11,504 s on 16 vCPUs (AMD EPYC).", "r²SCAN+rVV10 relaxation, with the learned potential PET-MAD choosing the steps, 10 runs (192 to 209 atoms): 77 to 301 s each on 16 vCPUs (AMD EPYC).", "r²SCAN+rVV10 single point, with a search for lower electronic states, 16 runs (192 to 209 atoms): 75 to 382 s each on 16 vCPUs (AMD EPYC).", "r²SCAN+rVV10 relaxation of a molecule in the DFT code, with the learned potential PET-MAD choosing the steps, 3 runs (14 to 17 atoms): 24 to 26 s each on 8 vCPUs (AMD EPYC).", "r²SCAN+rVV10 single point of a molecule in the DFT code, with a search for lower electronic states, 9 runs (14 to 17 atoms): 28 to 65 s each on 8 vCPUs (AMD EPYC).", "r²SCAN+rVV10 search for saddles and their ends in the DFT code, with the learned potential PET-MAD choosing the steps (209 atoms): 1,608 s on 16 vCPUs (AMD EPYC).", "rev-vdW-DF2 single point of a molecule in the DFT code, with a search for lower electronic states, 4 runs (14 to 17 atoms): 20 to 49 s each on 8 vCPUs (AMD EPYC, Intel Xeon).", "RPBE single point of a molecule in the DFT code, with a search for lower electronic states, 4 runs (14 to 17 atoms): 11 to 28 s each on 8 vCPUs (AMD EPYC, Intel Xeon).", "HSE06-D3(BJ) single point of a molecule in the DFT code, with a search for lower electronic states, 3 runs (14 to 17 atoms): 30 to 38 s each on 8 vCPUs (AMD EPYC).", "ωB97M-V single point of a molecule in the DFT code, with a search for lower electronic states, 2 runs (14 to 17 atoms): 81 to 105 s each on 8 vCPUs (AMD EPYC).", "rev-vdW-DF2 single point, with a search for lower electronic states, 3 runs (192 to 195 atoms): 48 to 75 s each on 16 vCPUs (AMD EPYC).", "RPBE single point, with a search for lower electronic states, 3 runs (192 to 195 atoms): 39 to 53 s each on 16 vCPUs (AMD EPYC).", "HSE06-D3(BJ) single point, with a search for lower electronic states (192 atoms): 21 s on one H100.", "ωB97M-V single point, with a search for lower electronic states, 3 runs (192 to 195 atoms): 36 to 50 s each on one H200.", "rev-vdW-DF2 single points on 4 structures in the DFT code, with a search for lower electronic states (209 atoms): 395 s on 16 vCPUs (AMD EPYC).", "RPBE single points on 4 structures in the DFT code, with a search for lower electronic states (209 atoms): 290 s on 16 vCPUs (AMD EPYC).", "HSE06-D3(BJ) single points on 4 structures in the DFT code, with a search for lower electronic states (209 atoms): 89 s on one H200.", "ωB97M-V single points on 4 structures in the DFT code, with a search for lower electronic states (209 atoms): 178 s on one H200.", "r²SCAN+rVV10 single points on 4 structures in the DFT code, with a search for lower electronic states (209 atoms): 955 s on 16 vCPUs (AMD EPYC).", "r²SCAN+rVV10 force constants by finite differences in the DFT code, 5 runs (192 to 209 atoms): 898 to 1,958 s each on 16 vCPUs (AMD EPYC).", "r²SCAN+rVV10 force constants by finite differences in the DFT code, 2 runs (14 to 17 atoms): 144 to 214 s each on 8 vCPUs (AMD EPYC).", "search for bound states with the learned potential PET-MAD and D3(BJ) (209 atoms): 705 s on 16 vCPUs (AMD EPYC).", "HSE06-D3(BJ) single point, with a search for lower electronic states, 2 runs (192 to 195 atoms): 16 to 19 s each on one H200.", "search for low forms with the learned potential PET-MAD and D3(BJ) (195 atoms): 1,954 s on 16 vCPUs (Intel Xeon).", "r²SCAN+rVV10 relaxation of a molecule in the DFT code, with the learned potential OrbMol-v2 choosing the steps, 2 runs (14 to 17 atoms): 19 to 21 s each on 16 vCPUs (AMD EPYC).", "HSE06-D3(BJ) single point of a molecule in the DFT code, with a search for lower electronic states (17 atoms): 10 s on one H200.", "ωB97M-V single point of a molecule in the DFT code, with a search for lower electronic states, 2 runs (14 to 17 atoms): 18 s each on one H200.", "a run of the DFT code that needed more memory (14 atoms): 55 s on 8 vCPUs (AMD EPYC)."]}